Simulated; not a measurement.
{"reaction": "[SnF₄(H₂O)₂] + F⁻ ⇌ [SnF₅(H₂O)]⁻ + H₂O", "what": "Binding of F⁻, to give Sn(IV) with 5 × fluoride, at a net charge of −1", "ligand": {"name": "fluoride", "as_a_neutral_molecule": "HF", "SMILES_without_its_movable_protons,_and_with_its_donors_numbered": "[F-:1]"}, "about": "An equilibrium in water at 25 °C and infinite dilution, of the sort that decides what wet etches, cleans and polishes dissolve and keep in solution. A complex here has one central atom, and is given in its lowest form found, with whatever number of bound waters that has. Ions and ligands are crossed to fill series, so many of these species would really precipitate, polymerise or react further, or form too slowly to be seen, and none of that is considered.", "series": ["Binding of F⁻, to give M(IV) with 5 × fluoride, at a net charge of −1", "Binding of L, with a charge of −1, to give Sn(IV) with 5 × L, at a net charge of −1", "Binding of F⁻, to give Sn(IV) with n × fluoride, at a net charge of +4 − n"], "method": {"solvent": "There are two models of the water, both inside a continuum. The fuller one gives each solute 12 explicit outer waters, beyond any that are bound to its centre. The other has no outer waters. The continuum has no hydrogen bonds, and hydrates small or highly charged ions too weakly, so without outer waters a reaction that neutralises charge is often too favourable by many powers of ten.", "structures": "The learned potential OrbMol-v2, with a cheap continuum and corrections from DFT, searched the number of bound waters, the donors, the protons' places, the shape and the conformation. The lowest forms were then relaxed in B3LYP-D4 by PySCF, in C-PCM water with SMD's radii, with def2-SVP on H to F, def2-TZVP on heavier atoms (less the main groups' f functions), and diffuse functions on N, chalcogens and halogens. They were ranked by their free energy in ωB97M-V, the main method, less 8 kJ/mol for each bound water, which is our estimate of its gain from outer waters. The lowest was given outer waters, as were any close second and any likely form with one or two more bound waters, which may last only among outer ones. The lowest of those was then taken, by that method and the potential's vibrations, or by DFT's own where those were in doubt. It's used in every method. The model with no outer waters uses the form from which that cluster was begun, which needn't be its own lowest. Except under its clusters, a species is described below as it is with no outer waters.", "outer_waters": "The learned potential searched about 250 arrangements of the outer waters on that form, and B3LYP-D4 relaxed the whole of the likeliest cluster in which the solute keeps its protons and ligands. Its vibrations are from one-sided differences of DFT's forces, less the potential's estimate of their anharmonic error. A solute X has the chemical potential of X(H₂O)₁₂, less that of (H₂O)₁₂ at a twelfth of the liquid's concentration. One minimum so stands for the liquid's many arrangements. Bound waters may come off as it relaxes, which leaves more than 12 outer ones, and those further ones are subtracted at water's own chemical potential. The solute's conformation isn't searched again among the waters, so it may keep an inner hydrogen bond that they would really open. A free ligand, or an ion with only water's ligands, usually has the mean of two or three independent searches. Any CCSD(T) value with outer waters is ωB97M-V's, plus what CCSD(T) changes in the reaction without them, in which each proton is for this counted as H₃O⁺ less H₂O. There is none if a species has another form among the waters.", "free_energies": "All methods share the terms for nuclear motion: a rigid rotor with B3LYP-D4's unscaled harmonic vibrations, from differences of its forces, with Grimme's free-rotor entropy for modes under about 100 cm⁻¹. Small imaginary wavenumbers, which waters' nearly free turns often give, count as real. The terms include the spin's multiplicity and the symmetry number, which for a complex and its clusters is that of its donors on the nearest ideal polyhedron, halved if it's chiral and its ligand isn't. A linear complex has the whole molecule's, if that is larger. Other forms, conformers and orbital degeneracy aren't counted. Solutes are at 1 mol/L, and water is the pure liquid.", "energies": "Final energies are single points by PySCF, in the def2-TZVPD basis with density fitting, in SMD's continuum of water at 25 °C, with SMD18's radii for Br and I and at least 2 Å for each metal. Elements past Kr have def2's scalar-relativistic core potentials, and there is no other relativity, no spin–orbit coupling and no counterpoise correction. The second continuum is C-PCM, with 1.2 times the van der Waals radii (1.32 Å for H, and at least 2.4 Å for metals) and no surface tensions. The values in a vacuum are on the same structures. There most ions with two or more negative charges don't bind their last electrons, which only the basis holds in. CCSD(T) is a composite estimate of its basis limit in a vacuum, with ωB97M-V's solvation energy added: Hartree–Fock in quadruple zeta, MP2's correlation extrapolated from triple and quadruple zeta (both by PySCF), and Psi4's DLPNO-CCSD(T) less its local MP2 in triple zeta, with its normal cut-offs, but for a tight one on pairs and looser ones on triples. The bases are jun-cc-pV(n+d)Z for H, B to F and Al to Cl, cc-pwCVnZ for the d block, and aug-cc-pwCVnZ less its highest diffuse shell for the heavier p block, with core potentials from Cu on. The d block's outer cores and the heavier p block's d shells are correlated, and other cores are frozen. On 14 small reactions of ours, the local approximation was 0.014 eV (0.6% of their mean size) from canonical CCSD(T) on average, and at most 0.04 eV (3%), and bound every complex a little too weakly.", "water": "With outer waters, a water molecule's chemical potential is the step from (H₂O)₁₂ to (H₂O)₁₃, by the means of about 16 searches of each. Without them, it's that of one molecule in the continuum, at 55.34 mol/L.", "properties": "Charges, spins and Wiberg's bond orders are of ωB97M-V's orbitals in SMD, in intrinsic atomic orbitals that are built on the free atoms' Hartree–Fock orbitals. The frontier levels are that calculation's too, where the lowest empty one is often a diffuse state, and the dipole is about the centre of mass.", "tests": "Of 464 species that were searched again with twice the starts, 13 came out over 14 kJ/mol lower with outer waters, which is 2.5 powers of ten in a constant, and 13 as much higher. The largest fall was 25 kJ/mol. Of 925 searches of outer waters on ions that had several, 1 ended over 25 kJ/mol above their middle one, or the lower of two. Such a stray is left out, but wouldn't be noticed in a complex with a ligand, which nearly always has only one. In 189 reactions with no outer waters, ωB97M-V/def2-QZVPPD was 2.9 kJ/mol from the main method on average (4.2% of their free energies' mean size). In 189 reactions with no outer waters, ωB97M-V by Psi4 was 0.9 kJ/mol from the main method on average (1.3% of their free energies' mean size).", "runs": "The runs below include those on rival forms, whose warnings needn't apply to the forms that are used."}, "results": [{"model": "with 12 outer waters", "equation": "[SnF₄(H₂O)₂] + F⁻ ⇌ [SnF₅(H₂O)]⁻ + H₂O", "known_error": "Against 553 binding constants that were measured, or follow from measured constants, ωB97M-V's values with 12 outer waters were 2.5 powers of ten off on average (50% of their mean size), with a mean error of +1.8. The other methods' average misses were: PBE0-D3(BJ) 3.3, r²SCAN-D4 2.9, CCSD(T) 2.5 (on 131). Between like-charged cases that differ only in the ion or the ligand, the 2741 changes were off by 67% of their measured mean size, and 92% of the 1754 of a power of ten or more had the right sign. Within one oxidation state, the 2708 changes were off by 67% of their measured mean size, and 92% of the 1736 of a power of ten or more had the right sign. The check of ωB97M-V, whose marks were 2 powers of ten, 50% and 85%, was missed. For the 270 with a ligand that we class, like this one, as binding by one donor, the mean error was +0.3, with a standard deviation of 1.9. For the 16 with this case's charges, the mean error was −0.1, with a standard deviation of 2.0. For the 4 with this ion, the mean error was −1.0. For the 44 with this ligand, the mean error was +0.1, with a standard deviation of 1.5.", "scatter": "Independent searches of one solute's outer waters scatter by about 6 kJ/mol, which here is a standard deviation of about 1.5 in the value.", "log₁₀ K of binding": {"ωB97M-V": 4.7, "PBE0-D3(BJ)": 3.2, "r²SCAN-D4": 3.4, "CCSD(T)": 6.2}, "agreement": "The 4 methods agree in sign, and span 3.0, or 64% of ωB97M-V's value. They share the structures and the model of the water, whose errors aren't in that spread."}, {"model": "with no outer waters", "equation": "[SnF₄(H₂O)₂] + F⁻ ⇌ [SnF₅(H₂O)]⁻ + H₂O", "known_error": "Against 553 binding constants that were measured, or follow from measured constants, ωB97M-V's values with no outer waters were 9.3 powers of ten off on average (185% of their mean size), with a mean error of +9.3. The other methods' average misses were: PBE0-D3(BJ) 10.0, r²SCAN-D4 10.1, LC-ωPBE-D3(BJ) 10.4, CCSD(T) 9.1 (on 188). Between like-charged cases that differ only in the ion or the ligand, the 2741 changes were off by 121% of their measured mean size, and 93% of the 1754 of a power of ten or more had the right sign. Within one oxidation state, the 2708 changes were off by 120% of their measured mean size, and 93% of the 1736 of a power of ten or more had the right sign. The check of ωB97M-V, whose marks were 2 powers of ten, 50% and 85%, was missed. For the 270 with a ligand that we class, like this one, as binding by one donor, the mean error was +6.9, with a standard deviation of 5.1. For the 16 with this case's charges, the mean error was +8.7, with a standard deviation of 4.2. For the 4 with this ion, the mean error was +12.3. For the 44 with this ligand, the mean error was +14.4, with a standard deviation of 3.7.", "log₁₀ K of binding": {"ωB97M-V": 20.8, "PBE0-D3(BJ)": 20.8, "r²SCAN-D4": 21.8, "LC-ωPBE-D3(BJ)": 20.2, "CCSD(T)": 22.3}, "agreement": "The 5 methods agree in sign, and span 2.1, or 10% of ωB97M-V's value. They share the structures and the model of the water, whose errors aren't in that spread.", "in_another_continuum": {"ωB97M-V in C-PCM": 22.9}}], "free_energy's_parts_kJ_per_mol": {"ωB97M-V energy in a vacuum": -338.3, "ωB97M-V SMD solvation": 219.3, "B3LYP-D4 nuclear motion, with spin and symmetry": 0.0, "total with no outer waters": -119.0, "ωB97M-V change to the model with outer waters": 92.0, "total with 12 outer waters": -26.9}, "species": [{"species": "[SnF₄(H₂O)₂]", "spin": "singlet", "coordination_number": 6, "shape": "octahedral", "opposite_each_other": ["F and F", "F and H₂O", "F and H₂O"], "bonds_to_the_centre": [{"donor": "F", "B3LYP-D4_lengths_Å": [1.97, 1.97, 1.971, 1.971], "ωB97M-V_bond_orders": [0.51, 0.52, 0.52, 0.51]}, {"donor": "H₂O", "B3LYP-D4_lengths_Å": [2.183, 2.185], "ωB97M-V_bond_orders": [0.34, 0.34]}], "ωB97M-V_charges_e": {"Sn": 2.17, "F, on average": -0.65, "H₂O, on average": 0.22}, "most_positive_proton": {"on": "O", "ωB97M-V_charge_e": 0.458, "B3LYP-D4_bond_length_Å": 0.975}, "ωB97M-V_levels_eV": {"highest filled": -12.938, "lowest empty": -0.038}, "ωB97M-V_dipole_D": 15.33, "ωB97M-V_SMD_solvation_energy_kJ_per_mol": -191.8, "CCSD_T1_diagnostic": 0.0143, "B3LYP-D4_zero_point_energy_kJ_per_mol": 150.4, "symmetry_number": 2, "searched": {"relaxations by the learned potential": 352, "constitutions ranked by DFT": 12, "forms that DFT began to relax": 9}, "its_clusters_with_outer_waters": [{"hydrogen_bonds_given_to_the_outer_waters": 4, "hydrogen_bonds_taken_from_them": 5, "ωB97M-V_charge_on_them_e": 0.29, "B3LYP-D4_bonds_to_the_centre_Å": {"F": [1.994, 1.995, 1.996, 1.997], "H₂O": [2.108, 2.11]}, "ωB97M-V_chemical_potential_less_that_with_no_outer_waters_kJ_per_mol": -39.8}]}, {"species": "F⁻", "spin": "singlet", "ωB97M-V_most_negative_donor's_charge_e": -1.0, "ωB97M-V_levels_eV": {"highest filled": -10.196, "lowest empty": 3.901}, "ωB97M-V_dipole_D": 0.0, "ωB97M-V_SMD_solvation_energy_kJ_per_mol": -358.7, "CCSD_T1_diagnostic": 0.0207, "B3LYP-D4_zero_point_energy_kJ_per_mol": 0.0, "symmetry_number": 1, "its_clusters_with_outer_waters": [{"hydrogen_bonds_given_to_the_outer_waters": 0, "hydrogen_bonds_taken_from_them": 5, "ωB97M-V_charge_on_them_e": -0.36, "ωB97M-V_chemical_potential_less_that_with_no_outer_waters_kJ_per_mol": -73.5}, {"hydrogen_bonds_given_to_the_outer_waters": 0, "hydrogen_bonds_taken_from_them": 4, "ωB97M-V_charge_on_them_e": -0.35, "ωB97M-V_chemical_potential_less_that_with_no_outer_waters_kJ_per_mol": -68.4}, {"hydrogen_bonds_given_to_the_outer_waters": 0, "hydrogen_bonds_taken_from_them": 4, "ωB97M-V_charge_on_them_e": -0.33, "ωB97M-V_chemical_potential_less_that_with_no_outer_waters_kJ_per_mol": -70.5}]}, {"species": "[SnF₅(H₂O)]⁻", "spin": "singlet", "coordination_number": 6, "shape": "octahedral", "opposite_each_other": ["F and F", "F and F", "F and H₂O"], "bonds_to_the_centre": [{"donor": "F", "B3LYP-D4_lengths_Å": [1.985, 1.988, 1.989, 1.989, 1.99], "ωB97M-V_bond_orders": [0.49, 0.48, 0.48, 0.48, 0.48]}, {"donor": "H₂O", "B3LYP-D4_lengths_Å": [2.215], "ωB97M-V_bond_orders": [0.31]}], "ωB97M-V_charges_e": {"Sn": 2.16, "F, on average": -0.67, "H₂O": 0.21}, "most_positive_proton": {"on": "O", "ωB97M-V_charge_e": 0.452, "B3LYP-D4_bond_length_Å": 0.975}, "ωB97M-V_levels_eV": {"highest filled": -12.441, "lowest empty": 0.247}, "ωB97M-V_dipole_D": 9.08, "ωB97M-V_SMD_solvation_energy_kJ_per_mol": -300.3, "CCSD_T1_diagnostic": 0.0145, "B3LYP-D4_zero_point_energy_kJ_per_mol": 89.4, "symmetry_number": 4, "searched": {"relaxations by the learned potential": 352, "constitutions ranked by DFT": 6, "forms that DFT began to relax": 4}, "B3LYP-D4_harmonic_wavenumbers_cm⁻¹": "94 114 126 135 182 189 196 200 205 225 336 460 502 530 542 544 547 742 1594 3710 3780", "B3LYP-D4_atoms_Å": "Sn 0.000 0.000 0.000; F -1.266 1.424 0.570; F 0.960 -0.072 1.736; F 1.105 -1.405 -0.870; F -1.313 -1.388 0.557; F 1.217 1.394 -0.728; O -1.055 0.105 -1.945; H -1.165 -0.740 -2.418; H -1.937 0.518 -1.916", "its_clusters_with_outer_waters": [{"hydrogen_bonds_given_to_the_outer_waters": 2, "hydrogen_bonds_taken_from_them": 6, "ωB97M-V_charge_on_them_e": -0.01, "B3LYP-D4_bonds_to_the_centre_Å": {"F": [1.999, 1.999, 2.0, 2.005, 2.016], "H₂O": [2.085]}, "ωB97M-V_chemical_potential_less_that_with_no_outer_waters_kJ_per_mol": -27.6}], "the_first_cluster's_B3LYP-D4_atoms_Å": "Sn 0.000 0.000 0.000; F -0.851 1.711 0.587; F 0.633 -0.345 1.864; F 0.840 -1.718 -0.605; F -1.703 -0.992 0.425; F 1.685 1.003 -0.389; O -0.604 0.246 -1.981; H -1.345 -0.375 -2.316; H -0.855 1.175 -2.336; O -2.020 -0.947 -5.501; H -2.250 -1.494 -6.267; H -1.024 -0.847 -5.505; O -2.954 1.595 -5.025; H -2.649 0.692 -5.287; H -2.864 2.134 -5.825; O -2.999 2.739 -0.783; H -3.453 1.867 -0.871; H -2.247 2.522 -0.194; O 1.088 2.067 -4.499; H 0.334 2.337 -3.942; H 1.755 1.703 -3.865; O -3.970 0.124 -0.878; H -3.320 -0.230 -0.241; H -3.653 -0.255 -1.724; O -2.527 -1.213 -2.865; H -2.414 -1.304 -3.842; H -2.439 -2.098 -2.441; O 2.884 0.806 -2.834; H 2.527 0.952 -1.933; H 2.630 -0.123 -3.025; O -1.384 2.479 -2.980; H -1.964 2.184 -3.730; H -2.007 2.729 -2.251; O -2.245 -3.267 -1.075; H -2.003 -2.558 -0.444; H -1.448 -3.812 -1.153; O 1.817 -1.787 -3.151; H 2.383 -2.567 -3.252; H 1.436 -1.847 -2.248; O 0.606 -0.542 -5.359; H 0.984 -1.032 -4.596; H 0.725 0.408 -5.120; O 3.178 0.188 2.733; H 2.266 -0.007 2.434; H 3.258 -0.268 3.583"}], "run_times": ["a search by a learned potential (OrbMol-v2, with a cheap continuum), with single points by B3LYP-D4 in C-PCM water in PySCF, 3 runs (3 to 14 atoms): 18 to 117 s each on 8 vCPUs (AMD EPYC).", "relaxation of the likeliest forms by B3LYP-D4 in C-PCM water, in PySCF, 2 runs (11 to 14 atoms): 69 to 302 s each on 8 vCPUs (AMD EPYC, Intel Xeon).", "a search by a learned potential (OrbMol-v2, with a cheap continuum), with single points and forces by B3LYP-D4 in C-PCM water in PySCF, 2 runs (9 to 14 atoms): 58 to 124 s each on 8 vCPUs (Intel Xeon).", "relaxation of the likeliest forms by B3LYP-D4 in C-PCM water, in PySCF, 2 runs (3 to 9 atoms): 17 to 176 s each on 4 vCPUs (AMD EPYC).", "vibrations by B3LYP-D4 in C-PCM water, in PySCF, 4 runs (3 to 11 atoms): 5 to 243 s each on 4 vCPUs (AMD EPYC).", "def2-TZVPD single points in PySCF, in four functionals in SMD water, and in ωB97M-V also in C-PCM and a vacuum, 9 runs (1 to 14 atoms): 8 to 210 s each on 4 vCPUs (AMD EPYC, Intel Xeon).", "a search of outer waters by a learned potential (OrbMol-v2, with a cheap continuum), 5 runs (37 to 47 atoms): 409 to 597 s each on 32 vCPUs (AMD EPYC, Intel Xeon).", "relaxation with outer waters by B3LYP-D4 in C-PCM water, in PySCF, 5 runs (37 to 47 atoms): 219 to 728 s each on 16 vCPUs (AMD EPYC, Intel Xeon).", "vibrations with outer waters by B3LYP-D4 in C-PCM water, in PySCF, 7 runs (37 to 47 atoms): 590 to 1,376 s each on 32 vCPUs (AMD EPYC, Intel Xeon).", "def2-TZVPD single points in PySCF, in three functionals in SMD water, 2 runs (45 to 47 atoms): 785 to 810 s each on 16 vCPUs (AMD EPYC).", "single point by B3LYP-D4 in C-PCM water, in PySCF (1 atoms): 10 s on 4 vCPUs (AMD EPYC).", "def2-TZVPD single points in PySCF, in three functionals in SMD water, 3 runs (37 atoms): 510 to 528 s each on 8 vCPUs (AMD EPYC)."]}